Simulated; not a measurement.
{"material": "amorphous SiO₂/largely crystalline HfO₂ with an oxide layer of 75% Sr and 25% Ho", "family": "dipole layers between amorphous silica and largely crystalline hafnia", "design": {"dopant": "Sr", "codopant": "Ho", "share": 25}, "added_cations_1e14_per_cm2": {"Ho": 1.81, "Sr": 5.44}, "method": "Learned potentials made this structure. NEP89 quenched the two films, and PET-MAD relaxed them, and then, with every mass set to 25 u, melted the middle of the stack at 5000 K, held it at 3200 K for 4.5 ps, cooled it to 1400 K in 9 ps and then to 100 K, and relaxed it. r²SCAN in our DFT code at 500 eV (PAW, Γ point, dipole correction) then relaxed it for up to 12 steps, towards 0.12 eV/Å. Atoms tagged 0 stayed where the potentials put them, and those tagged 2 moved as one body. The undoped stacks' and crystalline oxides' values were calculated beforehand in our DFT code, with the same PAW files. A threshold shift is the vacuum step of a blank, which is the same stack with a layer of HfO₂, less this stack's. The learned potential is poor for open 4f shells, so it melted Y in place of Ho, and only the DFT relaxation tells the two apart. There Ho is trivalent, with its 4f electrons held in the core, so their levels are left out of the gap.", "check_against_measurements": "This method missed its check: for six elements, differences between mean shifts were 0.32 V off, where 0.25 was allowed and predicting no change gives 0.44. That supports a large change's direction, and not its size. The other quantities are unchecked. No measured shift was compared for Ho. Measured with Sr alone, in other stacks: the most negative of five caps of unknown dose (Kirsch et al., Applied Physics Letters, 2008), whose shifts were 0.25 to 0.6 V in size (Sivasubramani et al., VLSI Symposium 2007).", "limits": "There is no silicon channel, gate metal or fixed charge, and the layer was put at the interface by hand. The potentials have no explicit long-range electrostatics. PET-MAD's energies favour large dipoles more than r²SCAN's do, so it probably exaggerates differences between layers. The slab's free faces can set its gap. The melt's height is fixed by an assumed volume for each oxide, which the added thickness mostly repeats.", "note": "This is one small glass. Its step scatters from glass to glass by 0.6 to 1.2 V, depending on the layer, so only the mean of many is a prediction. A state's shares are as our DFT code divides it among the atoms, and another division would give other shares.", "caution": "Some of these results are doubtful; see the notes after them.", "zero_of_the_shifts": "The blank only adds HfO₂ to HfO₂, which should shift nothing, yet its vacuum step lies 0.26 ± 0.05 V from that of the stack with no layer, for an unknown cause. So the zero of these shifts is unsure by about that much, and those from the blank were mostly more negative than the measured ones.", "threshold_shift_of_all_cells_V": {"mean": -0.954, "standard_error": 0.081, "cells": 128, "mean_from_the_stack_with_no_layer": -0.689}, "r2SCAN": {"vacuum_step_hafnia_less_silica_eV": -0.47, "slab_gap_eV": 3.325, "highest_filled_state_shares": {"O": 0.95, "Si": 0.04, "Hf": 0.0, "Sr": 0.02, "Ho": 0.0}, "lowest_empty_state_shares": {"O": 0.56, "Si": 0.04, "Hf": 0.06, "Sr": 0.18, "Ho": 0.16}, "threshold_shift_V": -1.206, "largest_force_left_eV_per_angstrom": 0.058, "dopants": {"Ho": {"effective_coordination_number": 5.14, "oxygen_bond_angstrom": 2.237, "share_of_its_oxygens_on_Si": 0.3, "share_of_its_oxygens_on_Hf": 0.8}, "Sr": {"effective_coordination_number": 5.01, "oxygen_bond_angstrom": 2.506, "share_of_its_oxygens_on_Si": 0.83, "share_of_its_oxygens_on_Hf": 0.17}}, "Si_O_Si_bridges": 41, "oxygens_on_one_Si": 14, "O_O_bonds": 0}, "structure_from_the_learned_potentials": {"cell_angstrom": [10.5, 10.5, 29.0], "elements": "O O O O Si O O Si Si Si O O Si O O O O Si Si O O O O O Si Si O Si O O O O O Si Si Si O Si Si Si Si O O O O O O Si O O O O O O O O O O Si Si Si O O Si O O Si O O O Si O O O Hf O O Hf O O O Hf O O Hf O Hf Hf O O O O Hf Hf Hf O O O Hf Hf O O O O O O O Hf Hf Hf Hf O O Hf Hf O O O O Hf O O Hf Hf O Hf O Hf O O O Hf O O O O O O Hf O O O O O Sr Ho Sr O Sr O O Sr O O O O Sr Sr O O Ho", "tags": "01001011111001110110111010011010100000000111001001101010000100000110111021211212122221222112111221122222221111111222111112112112121212122222121111111111111111111", "positions_angstrom": [[6.782, 2.084, 7.362], [7.982, 6.844, 12.24], [2.41, 1.189, 8.16], [6.141, 0.869, 5.123], [9.057, 2.947, 13.465], [6.708, 7.78, 6.391], [1.431, 2.438, 15.854], [2.237, 1.149, 15.279], [10.272, 5.08, 9.66], [1.087, 9.324, 13.852], [9.795, 3.367, 14.829], [4.824, 8.987, 5.244], [7.979, 6.825, 6.809], [4.981, 2.242, 11.991], [4.584, 6.071, 9.895], [0.613, 6.215, 10.407], [10.348, 5.186, 8.044], [2.431, 0.525, 9.617], [7.933, 5.309, 11.674], [9.706, 1.882, 7.765], [1.473, 1.347, 10.662], [10.204, 8.936, 14.672], [6.359, 4.957, 11.504], [5.014, 4.557, 7.56], [4.863, 2.034, 10.423], [10.426, 5.354, 6.429], [1.465, 5.712, 5.977], [0.041, 2.109, 10.795], [2.041, 9.43, 9.314], [2.702, 5.34, 8.255], [0.174, 3.539, 10.097], [10.083, 3.88, 5.873], [0.762, 9.078, 12.276], [9.359, 0.531, 8.599], [7.016, 2.098, 5.75], [4.957, 0.007, 5.851], [5.346, 5.989, 5.301], [6.513, 0.741, 8.22], [1.21, 9.049, 7.883], [5.143, 7.518, 5.911], [9.977, 2.309, 6.218], [8.714, 5.263, 10.245], [2.479, 0.038, 16.45], [7.948, 1.825, 13.633], [9.336, 6.486, 5.934], [7.905, 10.429, 8.238], [3.867, 0.708, 10.251], [2.366, 6.455, 7.128], [0.948, 1.643, 5.884], [7.518, 9.194, 11.317], [6.159, 1.401, 9.66], [7.331, 5.355, 6.998], [8.6, 4.31, 12.724], [8.602, 1.874, 5.41], [4.181, 3.432, 9.731], [1.222, 7.476, 7.673], [6.362, 3.542, 5.349], [3.753, 7.246, 6.774], [2.174, 0.802, 6.564], [6.89, 8.134, 12.332], [5.979, 4.816, 6.279], [10.334, 9.829, 8.158], [5.356, 10.391, 7.448], [4.13, 4.898, 8.876], [1.809, 9.721, 6.535], [3.744, 5.437, 12.293], [5.035, 5.898, 11.488], [3.577, 0.885, 5.743], [9.494, 0.992, 10.167], [5.442, 7.434, 11.928], [10.342, 2.693, 16.247], [8.545, 7.534, 8.129], [7.638, 5.578, 22.051], [5.892, 4.221, 20.154], [2.386, 6.697, 22.348], [2.59, 6.907, 20.111], [9.408, 4.207, 19.869], [9.388, 1.446, 22.349], [9.57, 1.299, 16.502], [7.636, 8.104, 21.859], [7.488, 4.426, 18.154], [4.136, 4.114, 23.447], [4.128, 2.857, 21.864], [5.887, 8.07, 23.81], [2.386, 1.449, 22.349], [4.047, 9.62, 18.226], [5.888, 6.696, 22.342], [4.136, 9.363, 23.445], [2.389, 5.263, 23.877], [0.267, 9.204, 17.873], [9.309, 6.925, 20.104], [0.633, 8.104, 21.861], [7.706, 8.353, 19.735], [2.494, 0.469, 18.581], [4.174, 3.039, 19.702], [5.89, 5.262, 23.871], [0.635, 2.855, 21.866], [5.89, 6.975, 20.282], [5.922, 0.3, 18.239], [5.888, 1.446, 22.347], [9.387, 2.819, 23.819], [2.384, 8.071, 23.817], [5.887, 0.01, 23.874], [2.388, 0.012, 23.875], [4.136, 0.332, 22.055], [7.636, 2.854, 21.863], [4.308, 4.538, 18.178], [9.22, 5.601, 18.229], [7.595, 3.01, 19.718], [0.524, 3.031, 19.69], [4.187, 8.352, 19.803], [4.47, 7.11, 18.177], [3.579, 1.684, 14.579], [0.636, 9.359, 23.446], [7.637, 9.359, 23.444], [9.388, 0.009, 23.876], [2.57, 6.792, 16.555], [2.244, 9.425, 19.88], [5.846, 1.711, 20.185], [9.338, 0.435, 18.38], [0.672, 6.535, 18.393], [7.638, 0.329, 22.057], [2.698, 5.854, 18.347], [5.948, 5.634, 18.733], [9.386, 8.068, 23.813], [0.521, 8.23, 19.684], [2.176, 4.137, 19.412], [7.638, 4.112, 23.444], [7.511, 1.616, 18.226], [9.386, 5.262, 23.873], [4.189, 1.646, 18.214], [0.638, 4.111, 23.45], [2.515, 1.73, 20.242], [5.886, 2.822, 23.815], [2.343, 8.486, 14.442], [0.638, 0.328, 22.056], [0.639, 5.576, 22.057], [2.386, 2.821, 23.821], [9.389, 6.695, 22.344], [4.128, 8.106, 21.861], [9.286, 1.672, 20.139], [4.136, 5.58, 22.056], [0.714, 1.399, 18.488], [7.502, 6.971, 18.214], [2.344, 7.461, 11.436], [3.831, 8.701, 16.266], [9.025, 10.318, 12.859], [9.365, 6.45, 16.404], [5.791, 0.896, 14.147], [10.307, 3.774, 17.489], [10.196, 2.273, 12.373], [2.954, 3.177, 12.801], [7.769, 9.617, 18.037], [5.693, 10.005, 16.286], [6.847, 8.832, 13.783], [5.951, 9.489, 19.835], [7.808, 8.331, 15.999], [9.257, 7.995, 10.136], [9.418, 9.483, 20.002], [1.328, 0.445, 14.085], [0.604, 7.644, 16.303]]}, "structure_after_r2SCAN": {"cell_angstrom": [10.5, 10.5, 29.0], "elements": "O O O O Si O O Si Si Si O O Si O O O O Si Si O O O O O Si Si O Si O O O O O Si Si Si O Si Si Si Si O O O O O O Si O O O O O O O O O O Si Si Si O O Si O O Si O O O Si O O O Hf O O Hf O O O Hf O O Hf O Hf Hf O O O O Hf Hf Hf O O O Hf Hf O O O O O O O Hf Hf Hf Hf O O Hf Hf O O O O Hf O O Hf Hf O Hf O Hf O O O Hf O O O O O O Hf O O O O O Sr Ho Sr O Sr O O Sr O O O O Sr Sr O O Ho", "tags": "01001011111001110110111010011010100000000111001001101010000100000110111021211212122221222112111221122222221111111222111112112112121212122222121111111111111111111", "positions_angstrom": [[6.782, 2.084, 7.362], [8.007, 6.867, 12.141], [2.41, 1.189, 8.16], [6.141, 0.869, 5.123], [9.001, 2.94, 13.343], [6.708, 7.78, 6.391], [1.399, 2.146, 15.532], [2.132, 0.815, 14.94], [10.316, 5.012, 9.646], [0.907, 9.032, 13.566], [9.745, 3.258, 14.719], [4.824, 8.987, 5.244], [7.979, 6.825, 6.809], [4.985, 2.3, 11.962], [4.588, 6.086, 9.861], [0.695, 6.088, 10.421], [10.348, 5.186, 8.044], [2.453, 0.504, 9.61], [7.963, 5.323, 11.609], [9.706, 1.882, 7.765], [1.481, 1.285, 10.661], [10.078, 8.618, 14.428], [6.396, 4.967, 11.423], [5.014, 4.557, 7.56], [4.855, 2.057, 10.408], [10.426, 5.354, 6.429], [1.465, 5.712, 5.977], [0.068, 2.072, 10.759], [2.074, 9.415, 9.286], [2.702, 5.34, 8.255], [0.214, 3.463, 10.004], [10.083, 3.88, 5.873], [0.548, 8.868, 11.994], [9.359, 0.531, 8.599], [7.016, 2.098, 5.75], [4.957, 0.007, 5.851], [5.346, 5.989, 5.301], [6.513, 0.741, 8.22], [1.21, 9.049, 7.883], [5.143, 7.518, 5.911], [9.977, 2.309, 6.218], [8.762, 5.222, 10.202], [2.411, -0.314, 16.08], [7.852, 1.855, 13.407], [9.336, 6.486, 5.934], [7.905, 10.429, 8.238], [3.885, 0.708, 10.245], [2.366, 6.455, 7.128], [0.948, 1.643, 5.884], [7.583, 9.18, 11.075], [6.154, 1.425, 9.648], [7.331, 5.355, 6.998], [8.62, 4.371, 12.702], [8.602, 1.874, 5.41], [4.154, 3.438, 9.712], [1.222, 7.476, 7.673], [6.362, 3.542, 5.349], [3.753, 7.246, 6.774], [2.174, 0.802, 6.564], [6.938, 8.177, 12.122], [5.979, 4.816, 6.279], [10.334, 9.829, 8.158], [5.356, 10.391, 7.448], [4.13, 4.898, 8.876], [1.809, 9.721, 6.535], [3.827, 5.451, 12.282], [5.085, 5.912, 11.433], [3.577, 0.885, 5.743], [9.494, 0.974, 10.16], [5.478, 7.462, 11.825], [10.327, 2.4, 15.994], [8.545, 7.534, 8.129], [7.593, 5.192, 21.664], [5.832, 3.844, 19.755], [2.342, 6.311, 21.961], [2.57, 6.522, 19.718], [9.344, 3.856, 19.547], [9.344, 1.059, 21.962], [9.527, 1.007, 16.139], [7.591, 7.718, 21.472], [7.461, 4.065, 17.783], [4.092, 3.727, 23.061], [4.083, 2.47, 21.478], [5.842, 7.683, 23.424], [2.341, 1.062, 21.962], [3.963, 9.245, 17.872], [5.844, 6.309, 21.956], [4.091, 8.976, 23.059], [2.344, 4.877, 23.491], [0.295, 8.881, 17.524], [9.254, 6.564, 19.707], [0.589, 7.717, 21.475], [7.651, 7.991, 19.355], [2.409, 0.084, 18.229], [4.106, 2.668, 19.312], [5.845, 4.875, 23.485], [0.59, 2.468, 21.48], [5.835, 6.594, 19.891], [5.856, -0.053, 17.905], [5.843, 1.06, 21.961], [9.343, 2.432, 23.433], [2.339, 7.684, 23.43], [5.842, -0.376, 23.488], [2.343, -0.374, 23.489], [4.091, -0.055, 21.669], [7.591, 2.467, 21.477], [4.258, 4.164, 17.769], [9.171, 5.268, 17.905], [7.549, 2.656, 19.349], [0.478, 2.69, 19.33], [4.138, 7.964, 19.429], [4.426, 6.746, 17.766], [3.458, 1.323, 14.207], [0.592, 8.973, 23.06], [7.593, 8.972, 23.058], [9.343, -0.378, 23.489], [2.514, 6.444, 16.159], [2.195, 9.058, 19.556], [5.785, 1.326, 19.786], [9.287, 0.09, 18.022], [0.643, 6.199, 18.03], [7.593, -0.057, 21.671], [2.652, 5.489, 17.952], [5.893, 5.259, 18.345], [9.341, 7.681, 23.427], [0.488, 7.876, 19.325], [2.15, 3.782, 19.057], [7.594, 3.726, 23.058], [7.464, 1.251, 17.865], [9.341, 4.875, 23.487], [4.116, 1.272, 17.83], [0.593, 3.724, 23.064], [2.463, 1.356, 19.855], [5.841, 2.435, 23.429], [2.209, 8.182, 14.03], [0.593, -0.059, 21.67], [0.594, 5.19, 21.671], [2.341, 2.434, 23.434], [9.344, 6.309, 21.958], [4.084, 7.72, 21.475], [9.246, 1.31, 19.752], [4.091, 5.194, 21.67], [0.659, 1.058, 18.108], [7.43, 6.613, 17.833], [2.396, 7.384, 11.425], [3.772, 8.383, 15.924], [8.982, 10.35, 12.771], [9.335, 6.115, 16.083], [5.75, 0.757, 13.951], [10.333, 3.439, 17.26], [10.19, 2.292, 12.311], [2.991, 3.236, 12.853], [7.731, 9.258, 17.655], [5.592, 9.669, 15.958], [6.907, 8.931, 13.539], [5.898, 9.111, 19.455], [7.747, 7.968, 15.64], [9.419, 7.948, 10.124], [9.372, 9.12, 19.618], [1.121, 0.15, 13.817], [0.552, 7.308, 15.978]]}, "notes_on_the_results": {"known_limit": "Where our DFT code holds a lanthanide's 4f shell in the core, it uses pslibrary's PAW files with an added f projector. That projector was set by agreement with VASP, so a repeat in VASP isn't wholly independent. "}, "run_times": ["melt and quench of 2 cells with the learned potential PET-MAD, 64 runs (161 atoms): 2,515 to 6,656 s each on 4 vCPUs (AMD EPYC, Intel Xeon).", "r²SCAN relaxation in our DFT code, 128 runs (161 atoms): 128 to 1,848 s each on 16 vCPUs (AMD EPYC, Intel Xeon).", "HSE06 single point in our DFT code, 4 runs (161 atoms): 502 to 836 s each on 16 vCPUs (AMD EPYC, Intel Xeon)."]}